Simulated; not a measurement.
{"formula": "BaSrZnAs2", "space_group": "Cmc2_1", "property": "electric field gradients and quadrupole couplings", "method": {"name": "r²SCAN+rVV10", "program": "dft", "known_error": "In our tests on 74 crystals, 83 quadrupole couplings of various elements lay typically 10% from the measured ones, and within 25% four times in five, though small ones can be far off."}, "notes": ["The gradients are for atoms at rest. Vzz is the tensor's principal value of largest size. A coupling is the size of eQVzz/h, for the isotope's tabulated quadrupole moment Q (Stone, IAEA, INDC(NDS)-0833, 2021). A site's number counts its element's sites in the structure's order."], "caution": "Some of these results are doubtful; see the notes after them.", "values": {"sites": {"Ba": {"Vzz_1e21_V_per_m2": 9.36, "asymmetry": 0.68, "isotope": "137Ba", "quadrupole_coupling_size_MHz": 53.4, "highest_NQR_line_MHz": 28.7}, "Sr": {"Vzz_1e21_V_per_m2": 3.61, "asymmetry": 0.1, "isotope": "87Sr", "quadrupole_coupling_size_MHz": 26.6, "highest_NQR_line_MHz": 4.43}, "Zn": {"Vzz_1e21_V_per_m2": -2.69, "asymmetry": 0.54, "isotope": "67Zn", "quadrupole_coupling_size_MHz": 7.94, "highest_NQR_line_MHz": 2.27}, "As1": {"Vzz_1e21_V_per_m2": -11.7, "asymmetry": 0.75, "Vzz_axis": "at 84° to its shortest bond (to Zn)", "isotope": "75As", "quadrupole_coupling_size_MHz": 87.7, "highest_NQR_line_MHz": 47.8}, "As2": {"Vzz_1e21_V_per_m2": -13.9, "asymmetry": 0.98, "isotope": "75As", "quadrupole_coupling_size_MHz": 105, "highest_NQR_line_MHz": 60.2}}}, "structure": {"cell": {"a": 4.407, "b": 17.105, "c": 7.53}, "sites": [["Ba", "4a", 0, 0.2059, 0], ["Sr", "4a", 0, 0.0292, 0.3151], ["Zn", "4a", 0, 0.4111, 0.1651], ["As", "4a", 0, 0.1594, 0.5867], ["As", "4a", 0, 0.4416, 0.5227]], "relaxed_in": "r²SCAN+rVV10", "starting_structure": "a guess, made by putting other elements into another crystal's structure, and relaxing or resizing it with learned potentials"}, "ground_state": {"method": "r²SCAN+rVV10", "program": "dft", "energy_above_hull_meV_per_atom": 0, "magnetic_order": "none"}, "notes_on_the_results": {"notes": ["By Löwdin's projections, As1's p orbital along the axis of Vzz holds 1.46 electrons, and the two across it 1.38 each on average; As2's p orbital along the axis of Vzz holds 1.44 electrons, and the two across it 1.36 each on average. These counts move charge from anions to cations, so they compare only between sites with like neighbours, and to about 0.03 electron. In our tests an imbalance of under 0.2 electron followed the gradient poorly.", "Where the asymmetry is near 1, Vzz's sign and axis say little.", "The remaining notes are on the crystal's structure and ground state.", "At its size, the gap in r²SCAN+rVV10 is typically 20 to 40% too narrow, by our tests, and can be under half the real one."]}, "run_times": {"this_property": ["r²SCAN+rVV10 single point with electric field gradients (10 atoms, 160 k-points): 27 s on 4 vCPUs (AMD EPYC).", "r²SCAN+rVV10 single point (10 atoms, 160 k-points): 35 s on 4 vCPUs (AMD EPYC).", "Together these used 4.1 vCPU-minutes."]}}